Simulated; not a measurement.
{"formula": "Ti4BBi2", "space_group": "I4/mcm", "property": "magnetic ground state among collinear orders", "method": {"name": "r²SCAN", "program": "dft", "known_error": "On metals with no moment on V to Ni or in an f shell in our tests, it told rightly whether a magnet has a net moment or is an antiferromagnet in 4 of 7, gave moments to 7 of 18 that have no magnetic order, and made weak magnets' moments several times too large. Its competing phases and elements may have used any of our builds. Put on one zero, their energies agreed within 0.13 meV per atom in nine of ten, but about one magnetic run in fifty ended in another state."}, "notes": ["The moments are spins alone, and a site's is that within a sphere whose radius is about 0.4 of its atom's shortest bond.", "The values with spin–orbit coupling rest on a further run, with no atom moved and the spins started along c. All the others leave it out."], "caution": "Some of these results are doubtful; see the notes after them.", "structure": {"cell": {"a": 10.391, "c": 4.806}, "sites": [["Ti", "16k", 0.0732, 0.184, 0], ["B", "4a", 0, 0, 0.25], ["Bi", "8h", 0.1426, 0.6426, 0]], "relaxed_in": "r²SCAN", "starting_structure": "a calculated one from the Alexandria database"}, "values": {"magnetic_order": "antiferromagnetic", "kind_of_order_is_decided_in_this_method": false, "net_moment_μB_per_formula_unit": 0.0, "site_moments_μB": {"Ti": [0.43, -0.43], "B": [0.06, -0.06]}, "with_spin_orbit": {"sizes_of_spin_moments_μB": {"Ti": 0.46}}, "without_it_on_the_same_k_points": {"sizes_of_spin_moments_μB": {"Ti": 0.45}}, "list_of_orders": [{"order": "spins opposed in none of the Ti–Ti pairs at 2.85 Å, none at 2.90 Å and half at 3.57 Å", "energy_meV_per_magnetic_atom": -1.3}, {"order": "the ground state's order (spins opposed in none of the Ti–Ti pairs at 2.85 Å, none at 2.90 Å and all at 3.57 Å)", "energy_meV_per_magnetic_atom": -1.0}, {"order": "spins opposed in none of the Ti–Ti pairs at 2.85 Å, all at 2.90 Å and none at 3.57 Å", "energy_meV_per_magnetic_atom": 0.0}, {"order": "parallel spins", "energy_meV_per_magnetic_atom": 0}, {"order": "spins opposed in all of the Ti–Ti pairs at 2.85 Å, half at 2.90 Å and all at 3.57 Å", "energy_meV_per_magnetic_atom": 5.8}]}, "ground_state": {"method": "r²SCAN", "program": "dft", "energy_above_hull_meV_per_atom": 15}, "notes_on_the_results": {"notes": ["By their coarse meshes of k-points, the list's energies can be several meV off.", "The crystal lies 15 meV per atom above another structure of this formula, one built by analogy with a form of Ti₄BeBi₂, in space group I4/m.", "The magnetic order is undecided, since the lowest states are too close to rank with confidence. One of them has a net moment of 2.2 μB per formula unit, and the values are for another. Spins are parallel out to 2.91 Å, and opposed in all of the Ti–Ti pairs at 3.57 Å and in none at 4.11 Å. DFT often gives a metal weak moments that the real one lacks, so this one's may not be real.", "This is the lowest state found from 33 collinear starts. The list's distances and energies, per Ti, are from rougher runs with fewer k-points, on the structure relaxed from parallel spins. With the two compared states relaxed and with the full k-points, this state lies 2.2 meV per Ti below parallel spins. The order that is lowest in the list ends 1.2 meV per Ti above this one. The list leaves out further states, from +9.6 up."]}}